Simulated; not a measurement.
{"series": "Ions by the loss of OH from B(OH)X2, in the gas", "what_changes": "the ligand X", "about": "These values are gathered from the members' own records, and the series may have further members that aren't given here. A pair of members is compared in the methods that have both. The methods disagree on it if two put it in opposite orders, each by more than any stated margin, and it's otherwise too close to tell if one is within that margin. Signs are counted likewise. A percentage is null where the mean size is within the margin. Agreement between methods doesn't show that they're right.", "quantities": [{"quantity": "the threshold at 0 K of dissociative attachment, with the electron on what is lost, in eV", "methods_and_checks": ["A threshold is the least energy that an electron has to bring for the parts at rest, with no barrier or resonance calculated, and a negative one means that the step gives out energy. Single points in PySCF, in a triple-zeta basis with diffuse functions (quadruple zeta for CCSD(T)), on ωB97X-D3(BJ) structures, with a shared spin–orbit shift and, unless the value is vertical, zero-point energy. A member may never have been made. Each ion has the lowest form that any start reached. Other isomers weren't searched for, and may lie lower. Thresholds of attachment aren't checked against measurements."], "members": [{"member": "e⁻ + BH2(OH) → BH2 + OH⁻ (X = H)", "ωB97M-V": 4.82, "PBE0-D3(BJ)": 4.76, "r²SCAN-D4": 4.64, "B2GP-PLYP-D3(BJ)": 4.67, "CCSD(T)": 4.69}, {"member": "e⁻ + BMe2(OH) → BMe2 + OH⁻ (X = Me)", "ωB97M-V": 4.72, "PBE0-D3(BJ)": 4.62, "r²SCAN-D4": 4.5, "B2GP-PLYP-D3(BJ)": 4.59, "CCSD(T)": 4.62}, {"member": "e⁻ + BF2(OH) → BF2 + OH⁻ (X = F)", "ωB97M-V": 4.77, "PBE0-D3(BJ)": 4.69, "r²SCAN-D4": 4.57, "B2GP-PLYP-D3(BJ)": 4.64, "CCSD(T)": 4.67}, {"member": "e⁻ + BCl2(OH) → BCl2 + OH⁻ (X = Cl)", "ωB97M-V": 4.66, "PBE0-D3(BJ)": 4.55, "r²SCAN-D4": 4.42, "B2GP-PLYP-D3(BJ)": 4.5, "CCSD(T)": 4.52}], "agreement": {"margin": 0.05, "all methods": {"on_each_member's_sign": {"agree": 4, "disagree": 0}, "on_each_pair's_order": {"agree": 4, "disagree": 0, "too_close_to_tell": 2}}, "PBE0-D3(BJ) against ωB97M-V": {"on_each_member's_sign": {"agree": 4, "disagree": 0}, "on_each_pair's_order": {"agree": 4, "disagree": 0, "too_close_to_tell": 2}, "mean_difference": -0.0875, "mean_absolute_difference_as_percent_of_the_mean_size": 1.8, "mean_absolute_difference_in_changes_between_members_as_percent_of_their_mean_size": 32.1}, "r²SCAN-D4 against ωB97M-V": {"on_each_member's_sign": {"agree": 4, "disagree": 0}, "on_each_pair's_order": {"agree": 4, "disagree": 0, "too_close_to_tell": 2}, "mean_difference": -0.21, "mean_absolute_difference_as_percent_of_the_mean_size": 4.4, "mean_absolute_difference_in_changes_between_members_as_percent_of_their_mean_size": 37.7}, "B2GP-PLYP-D3(BJ) against ωB97M-V": {"on_each_member's_sign": {"agree": 4, "disagree": 0}, "on_each_pair's_order": {"agree": 4, "disagree": 0, "too_close_to_tell": 2}, "mean_difference": -0.143, "mean_absolute_difference_as_percent_of_the_mean_size": 3.0, "mean_absolute_difference_in_changes_between_members_as_percent_of_their_mean_size": 20.8}, "CCSD(T) against ωB97M-V": {"on_each_member's_sign": {"agree": 4, "disagree": 0}, "on_each_pair's_order": {"agree": 4, "disagree": 0, "too_close_to_tell": 2}, "mean_difference": -0.117, "mean_absolute_difference_as_percent_of_the_mean_size": 2.5, "mean_absolute_difference_in_changes_between_members_as_percent_of_their_mean_size": 28.3}}}, {"quantity": "the threshold at 0 K of dissociative ionisation, in eV", "methods_and_checks": ["A threshold is the least energy that an electron has to bring for the parts at rest, with no barrier or resonance calculated, and a negative one means that the step gives out energy. Single points in PySCF, in a triple-zeta basis with diffuse functions (quadruple zeta for CCSD(T)), on ωB97X-D3(BJ) structures, with a shared spin–orbit shift and, unless the value is vertical, zero-point energy. A member may never have been made. Each ion has the lowest form that any start reached. Other isomers weren't searched for, and may lie lower. The check that follows covers only the members that are marked as within it. On 16 measured thresholds of dissociative ionisation (of halomethanes, three hydrides and three carbonyls), ωB97M-V is off by a mean of 0.25 eV (2.1%), which passes the limit of 3% that was set beforehand, as do its trends."], "members": [{"member": "e⁻ + BH2(OH) → BH2⁺ + OH + 2 e⁻ (X = H)", "ωB97M-V": 14.68, "PBE0-D3(BJ)": 14.77, "r²SCAN-D4": 14.8, "B2GP-PLYP-D3(BJ)": 14.62, "CCSD(T)": 14.69}, {"member": "e⁻ + BMe2(OH) → BMe2⁺ + OH + 2 e⁻ (X = Me)", "ωB97M-V": 12.29, "PBE0-D3(BJ)": 12.27, "r²SCAN-D4": 12.22, "B2GP-PLYP-D3(BJ)": 12.32, "CCSD(T)": 12.46}, {"member": "e⁻ + BCl2(OH) → BCl2⁺ + OH + 2 e⁻ (X = Cl)", "ωB97M-V": 13.57, "PBE0-D3(BJ)": 13.57, "r²SCAN-D4": 13.51, "B2GP-PLYP-D3(BJ)": 13.54, "CCSD(T)": 13.64}], "agreement": {"margin": 0.05, "all methods": {"on_each_member's_sign": {"agree": 3, "disagree": 0}, "on_each_pair's_order": {"agree": 3, "disagree": 0}}, "PBE0-D3(BJ) against ωB97M-V": {"on_each_member's_sign": {"agree": 3, "disagree": 0}, "on_each_pair's_order": {"agree": 3, "disagree": 0}, "mean_difference": 0.0233, "mean_absolute_difference_as_percent_of_the_mean_size": 0.3, "mean_absolute_difference_in_changes_between_members_as_percent_of_their_mean_size": 4.6}, "r²SCAN-D4 against ωB97M-V": {"on_each_member's_sign": {"agree": 3, "disagree": 0}, "on_each_pair's_order": {"agree": 3, "disagree": 0}, "mean_difference": -0.00333, "mean_absolute_difference_as_percent_of_the_mean_size": 0.6, "mean_absolute_difference_in_changes_between_members_as_percent_of_their_mean_size": 7.9}, "B2GP-PLYP-D3(BJ) against ωB97M-V": {"on_each_member's_sign": {"agree": 3, "disagree": 0}, "on_each_pair's_order": {"agree": 3, "disagree": 0}, "mean_difference": -0.02, "mean_absolute_difference_as_percent_of_the_mean_size": 0.3, "mean_absolute_difference_in_changes_between_members_as_percent_of_their_mean_size": 3.8}, "CCSD(T) against ωB97M-V": {"on_each_member's_sign": {"agree": 3, "disagree": 0}, "on_each_pair's_order": {"agree": 3, "disagree": 0}, "mean_difference": 0.0833, "mean_absolute_difference_as_percent_of_the_mean_size": 0.6, "mean_absolute_difference_in_changes_between_members_as_percent_of_their_mean_size": 6.7}}}, {"quantity": "the threshold at 0 K of dissociative attachment, with the electron on what remains, in eV", "methods_and_checks": ["A threshold is the least energy that an electron has to bring for the parts at rest, with no barrier or resonance calculated, and a negative one means that the step gives out energy. Single points in PySCF, in a triple-zeta basis with diffuse functions (quadruple zeta for CCSD(T)), on ωB97X-D3(BJ) structures, with a shared spin–orbit shift and, unless the value is vertical, zero-point energy. A member may never have been made. Each ion has the lowest form that any start reached. Other isomers weren't searched for, and may lie lower. Thresholds of attachment aren't checked against measurements."], "members": [{"member": "e⁻ + BH2(OH) → BH2⁻ + OH (X = H)", "note": "The singlet of BH2⁻ lies too close to its triplet to be sure of its spin.", "ωB97M-V": 6.25, "PBE0-D3(BJ)": 5.94, "r²SCAN-D4": 5.77, "B2GP-PLYP-D3(BJ)": 6.27, "CCSD(T)": 6.21}, {"member": "e⁻ + BMe2(OH) → BMe2⁻ + OH (X = Me)", "ωB97M-V": 6.37, "PBE0-D3(BJ)": 6.31, "r²SCAN-D4": 6.27, "B2GP-PLYP-D3(BJ)": 6.37, "CCSD(T)": 6.23}, {"member": "e⁻ + BCl2(OH) → BCl2⁻ + OH (X = Cl)", "ωB97M-V": 4.94, "PBE0-D3(BJ)": 4.96, "r²SCAN-D4": 4.94, "B2GP-PLYP-D3(BJ)": 5.01, "CCSD(T)": 4.86}], "agreement": {"margin": 0.05, "all methods": {"on_each_member's_sign": {"agree": 3, "disagree": 0}, "on_each_pair's_order": {"agree": 2, "disagree": 0, "too_close_to_tell": 1}}, "PBE0-D3(BJ) against ωB97M-V": {"on_each_member's_sign": {"agree": 3, "disagree": 0}, "on_each_pair's_order": {"agree": 3, "disagree": 0}, "mean_difference": -0.117, "mean_absolute_difference_as_percent_of_the_mean_size": 2.2, "mean_absolute_difference_in_changes_between_members_as_percent_of_their_mean_size": 23.1}, "r²SCAN-D4 against ωB97M-V": {"on_each_member's_sign": {"agree": 3, "disagree": 0}, "on_each_pair's_order": {"agree": 3, "disagree": 0}, "mean_difference": -0.193, "mean_absolute_difference_as_percent_of_the_mean_size": 3.3, "mean_absolute_difference_in_changes_between_members_as_percent_of_their_mean_size": 33.6}, "B2GP-PLYP-D3(BJ) against ωB97M-V": {"on_each_member's_sign": {"agree": 3, "disagree": 0}, "on_each_pair's_order": {"agree": 3, "disagree": 0}, "mean_difference": 0.03, "mean_absolute_difference_as_percent_of_the_mean_size": 0.5, "mean_absolute_difference_in_changes_between_members_as_percent_of_their_mean_size": 4.9}, "CCSD(T) against ωB97M-V": {"on_each_member's_sign": {"agree": 3, "disagree": 0}, "on_each_pair's_order": {"agree": 2, "disagree": 0, "too_close_to_tell": 1}, "mean_difference": -0.0867, "mean_absolute_difference_as_percent_of_the_mean_size": 1.5, "mean_absolute_difference_in_changes_between_members_as_percent_of_their_mean_size": 7.0}}}]}